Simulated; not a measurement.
{"series": "Core levels of the products of the adsorption of the compounds MMe3 on bare Co(0001)", "what_changes": "the central atom M", "about": "These values are gathered from the members' own records, and the series may have further members that aren't given here. A pair of members is compared in the methods that have both. The methods disagree on it if two put it in opposite orders, each by more than any stated margin, and it's otherwise too close to tell if one is within that margin. Signs are counted likewise. A percentage is null where the mean size is within the margin. Agreement between methods doesn't show that they're right.", "quantities": [{"quantity": "shift of the named atom's line from the free molecule's, in eV", "methods_and_checks": ["Plane-wave PAW DFT in VASP 6.6.1, as the difference of total energies with and without a core hole, corrected on a surface for the hole's periodic images. Each functional takes the same structure, which r²SCAN+rVV10 in our DFT code relaxed, mostly from a learned potential's proposal. Each element's binding energies are tied to one measured line, so the functionals' agreement on their size shows little, and it's their changes between members that test them. The runs have a frozen core, and on our test molecules r²SCAN's 2p shifts of Al, Si, P and S were on average 6 to 7% larger than all-electron PySCF's, by up to 0.6 eV, and some metals' were off by as large a share or more. A small shift whose initial- and final-state parts nearly cancel can be off by a larger one. A member with unlike atoms of an element gives the sort that its note names. Unless the quantity names an element, that atom can be of another element from one member to the next, as the one that binds comes first. Outside metals each face has its own zero, its vacuum level, so a change of binding energy between faces includes that of their potentials, and spectra wouldn't show it as it stands. Members can differ in their site and coverage, and their own records have the known errors."], "members": [{"member": "AlMe3", "note": "2p3/2 of Al in CH3Al, bonded to C, and to 3 Co of the surface; counted from free AlMe3's Al bonded to 3 C; its own record has a doubt; its sort is unchecked against measurements", "r²SCAN": -1.82, "RPBE": -2.01, "PBEsol": -1.69}, {"member": "GaMe3", "note": "2p3/2 of Ga in CH3Ga, bonded to C, and to 3 Co of the surface; counted from free GaMe3's Ga bonded to 3 C; its sort is unchecked against measurements", "r²SCAN": -1.77, "RPBE": -1.92, "PBEsol": -1.68}, {"member": "InMe3", "note": "3d5/2 of In in CH3In, bonded to C, and to 3 Co of the surface; counted from free InMe3's In bonded to 3 C; its sort is unchecked against measurements", "r²SCAN": -1.5, "RPBE": -1.63, "PBEsol": -1.43}], "agreement": {"margin": 0.1, "all methods": {"on_each_member's_sign": {"agree": 3, "disagree": 0}, "on_each_pair's_order": {"agree": 2, "disagree": 0, "too_close_to_tell": 1}}, "RPBE against r²SCAN": {"on_each_member's_sign": {"agree": 3, "disagree": 0}, "on_each_pair's_order": {"agree": 2, "disagree": 0, "too_close_to_tell": 1}, "mean_difference": -0.157, "mean_absolute_difference_as_percent_of_the_mean_size": 9.2, "mean_absolute_difference_in_changes_between_members_as_percent_of_their_mean_size": 18.7}, "PBEsol against r²SCAN": {"on_each_member's_sign": {"agree": 3, "disagree": 0}, "on_each_pair's_order": {"agree": 2, "disagree": 0, "too_close_to_tell": 1}, "mean_difference": 0.0967, "mean_absolute_difference_as_percent_of_the_mean_size": 5.7, "mean_absolute_difference_in_changes_between_members_as_percent_of_their_mean_size": 18.8}}}, {"quantity": "C 1s binding energy from the Fermi level, in eV", "methods_and_checks": ["Plane-wave PAW DFT in VASP 6.6.1, as the difference of total energies with and without a core hole, corrected on a surface for the hole's periodic images. Each functional takes the same structure, which r²SCAN+rVV10 in our DFT code relaxed, mostly from a learned potential's proposal. Each element's binding energies are tied to one measured line, so the functionals' agreement on their size shows little, and it's their changes between members that test them. The runs have a frozen core, and on our test molecules r²SCAN's 2p shifts of Al, Si, P and S were on average 6 to 7% larger than all-electron PySCF's, by up to 0.6 eV, and some metals' were off by as large a share or more. A small shift whose initial- and final-state parts nearly cancel can be off by a larger one. A member with unlike atoms of an element gives the sort that its note names. Unless the quantity names an element, that atom can be of another element from one member to the next, as the one that binds comes first. Outside metals each face has its own zero, its vacuum level, so a change of binding energy between faces includes that of their potentials, and spectra wouldn't show it as it stands. Members can differ in their site and coverage, and their own records have the known errors."], "members": [{"member": "AlMe3", "note": "1s of C in CH3, bonded to 3 H, and to 3 Co of the surface; its own record has a doubt; its sort is unchecked against measurements", "r²SCAN": 283.88, "RPBE": 283.96, "PBEsol": 284.01}, {"member": "GaMe3", "note": "1s of C in CH3, bonded to 3 H, and to 3 Co of the surface; its sort is unchecked against measurements", "r²SCAN": 283.86, "RPBE": 283.95, "PBEsol": 284.0}, {"member": "InMe3", "note": "1s of C in CH3, bonded to 3 H, and to 3 Co of the surface; its sort is unchecked against measurements", "r²SCAN": 283.87, "RPBE": 283.97, "PBEsol": 284.01}], "agreement": {"margin": 0.1, "all methods": {"on_each_member's_sign": {"agree": 3, "disagree": 0}, "on_each_pair's_order": {"agree": 0, "disagree": 0, "too_close_to_tell": 3}}, "RPBE against r²SCAN": {"on_each_member's_sign": {"agree": 3, "disagree": 0}, "on_each_pair's_order": {"agree": 0, "disagree": 0, "too_close_to_tell": 3}, "mean_difference": 0.09, "mean_absolute_difference_as_percent_of_the_mean_size": 0.0, "mean_absolute_difference_in_changes_between_members_as_percent_of_their_mean_size": null}, "PBEsol against r²SCAN": {"on_each_member's_sign": {"agree": 3, "disagree": 0}, "on_each_pair's_order": {"agree": 0, "disagree": 0, "too_close_to_tell": 3}, "mean_difference": 0.137, "mean_absolute_difference_as_percent_of_the_mean_size": 0.0, "mean_absolute_difference_in_changes_between_members_as_percent_of_their_mean_size": null}}}, {"quantity": "shift from the substrate's own line, of a surface atom that the species has changed, in eV", "methods_and_checks": ["Plane-wave PAW DFT in VASP 6.6.1, as the difference of total energies with and without a core hole, corrected on a surface for the hole's periodic images. Each functional takes the same structure, which r²SCAN+rVV10 in our DFT code relaxed, mostly from a learned potential's proposal. Each element's binding energies are tied to one measured line, so the functionals' agreement on their size shows little, and it's their changes between members that test them. The runs have a frozen core, and on our test molecules r²SCAN's 2p shifts of Al, Si, P and S were on average 6 to 7% larger than all-electron PySCF's, by up to 0.6 eV, and some metals' were off by as large a share or more. A small shift whose initial- and final-state parts nearly cancel can be off by a larger one. A member with unlike atoms of an element gives the sort that its note names. Unless the quantity names an element, that atom can be of another element from one member to the next, as the one that binds comes first. Outside metals each face has its own zero, its vacuum level, so a change of binding energy between faces includes that of their potentials, and spectra wouldn't show it as it stands. Members can differ in their site and coverage, and their own records have the known errors."], "members": [{"member": "AlMe3", "note": "2p3/2 of surface Co bonded to 9 Co, and to C of the species; its own record has a doubt; its sort is unchecked against measurements", "r²SCAN": -0.05, "RPBE": -0.1, "PBEsol": -0.1}, {"member": "GaMe3", "note": "2p3/2 of surface Co bonded to 9 Co, and to C of the species; its own record has a doubt; its sort is unchecked against measurements", "r²SCAN": -0.05, "RPBE": -0.14, "PBEsol": -0.15}, {"member": "InMe3", "note": "2p3/2 of surface Co bonded to 9 Co, and to C of the species; its own record has a doubt; its sort is unchecked against measurements", "r²SCAN": -0.03, "RPBE": -0.12, "PBEsol": -0.14}], "agreement": {"margin": 0.1, "all methods": {"on_each_member's_sign": {"agree": 0, "disagree": 0, "too_close_to_tell": 3}, "on_each_pair's_order": {"agree": 0, "disagree": 0, "too_close_to_tell": 3}}, "RPBE against r²SCAN": {"on_each_member's_sign": {"agree": 0, "disagree": 0, "too_close_to_tell": 3}, "on_each_pair's_order": {"agree": 0, "disagree": 0, "too_close_to_tell": 3}, "mean_difference": -0.0767, "mean_absolute_difference_as_percent_of_the_mean_size": null, "mean_absolute_difference_in_changes_between_members_as_percent_of_their_mean_size": null}, "PBEsol against r²SCAN": {"on_each_member's_sign": {"agree": 0, "disagree": 0, "too_close_to_tell": 3}, "on_each_pair's_order": {"agree": 0, "disagree": 0, "too_close_to_tell": 3}, "mean_difference": -0.0867, "mean_absolute_difference_as_percent_of_the_mean_size": null, "mean_absolute_difference_in_changes_between_members_as_percent_of_their_mean_size": null}}}]}